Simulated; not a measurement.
{"formula": "CsCeZnS3", "space_group": "Cmcm", "property": "core-level shift in X-ray photoemission", "of": {"line": "Zn 2p", "reference": "zinc, in space group 194"}, "method": {"name": "r²SCAN without spin–orbit coupling, with a core electron taken out of one atom in a supercell of 48 atoms, and the valence electrons relaxed (ΔSCF). Our own script subtracts the reference crystal's result", "program": "VASP 6.6.1, with our DFT code and pydefect 0.10.1 for a charged supercell's images", "known_error": "Our only tests on magnets were ten lines of Fe, Co, Ni, NiO, Co₃Sn₂S₂, CuBi₂O₄ and VN (to which r²SCAN gives moments), of which divalent Cu's lay 1.5 eV below the measured one, and the others from 0.7 below to 0.4 above, while in ionic oxides without moments most lines were about 1 eV too high."}, "notes": ["The hole leaves the supercell charged. The screening part includes a correction of +0.37 eV for its periodic images, with the electrons' permittivity of 4.0 to 5.4 that our DFT code gives in PBEsol+U.", "Counted from the valence band's top, as the known error's measurements of such crystals are too, a shift tells as much of that top as of the atom's charge. Counted from the Fermi level, as most spectra are, the line would lie higher by up to that top's real distance from the conduction band. The top is r²SCAN's, whose error differs between kinds of state, so a small shift between two crystals with unlike tops may be the functional's.", "The f states of Ce are treated as ordinary bands, without spin–orbit coupling or a correction for their correlation. If they lie at the valence band's top, the energy, which is counted from there, is less sure than usual.", "A positive shift is a higher binding energy than the reference's. The initial-state part is from the level's depth in the ground state, and the screening part is positive where the hole is screened less well than in the reference. Satellites, vibrations and surfaces are left out.", "The level's depth is from the crystal's own cell, and the screening part from two runs of the supercell with the same settings, with the hole and without. There the hole's atom is a species of its own, and the others may have softer PAW files.", "The reference was calculated at its measured structure.", "The remaining notes are on the crystal's structure and ground state.", "r²SCAN leaves the 4f electron of trivalent Ce at the Fermi level, which can make an insulator a metal. A partly filled 4f shell has several states in r²SCAN, and a calculation can end in one that is up to 0.1 eV per atom above the lowest.", "r²SCAN+rVV10 can choose the wrong magnetic order, or give one to a crystal that really has none."], "caution": "The crystal's structure or ground state is in some doubt; see the notes after the results.", "structure": {"cell": {"a": 4.134, "b": 15.169, "c": 10.957}, "sites": [["Cs", "4c", 0, 0.2614, 0.25], ["Ce", "4a", 0, 0, 0], ["Zn", "4c", 0, 0.5411, 0.25], ["S", "4c", 0, 0.9503, 0.25], ["S", "8f", 0, 0.3813, 0.5694]], "relaxed_in": "r²SCAN+rVV10", "starting_structure": "a calculated one from the Alexandria database"}, "values": {"binding_energy_from_the_valence_band_top_eV": 1023.22, "binding_energy_shift_eV": 1.42, "initial_state_part_eV": 0.23, "screening_part_eV": 1.19, "counted_from": "the valence band's top", "reference_counted_from": "the Fermi level"}, "ground_state": {"method": "r²SCAN+rVV10", "program": "our DFT code", "energy_above_hull_meV_per_atom": 0, "magnetic_order": "antiferromagnetic"}, "notes_on_the_results": {"notes": ["The spins were started in the crystal's antiferromagnetic order. The reference, zinc, is calculated with no moments allowed, so any shift includes what the moments themselves do.", "The remaining notes are on the crystal's structure and ground state.", "Beside the open 4f shell of trivalent Ce, the gap in r²SCAN+rVV10 usually opens at the 4f levels, and one of this size was typically a third of HSE06's in our tests."]}, "run_times": {"this_property": ["Our DFT code, PBEsol+U DFPT permittivity and Born charges with their ground state (24 atoms, 60 k-points, 96-point k-mesh for the field's response in a reduced basis, spin-polarised): 9.1 min on 32 vCPUs (AMD EPYC).", "pydefect, image-charge correction: 2 s on 4 vCPUs (Intel Xeon).", "Its runs, timed or not, include those on its reference."]}}